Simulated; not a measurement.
{"formula": "Ba2HoInSe5", "space_group": "Cmc2_1", "property": "electronic permittivity and Born charges", "method": {"name": "HSE06 perturbation theory, with the ions held, on the structure from r²SCAN+rVV10", "program": "our DFT code", "known_error": "In our tests of HSE06 on 19 crystals without moments, the electronic permittivity was typically 2% from the measured one, and at worst 35% too low, but no tested crystal had 4f in the core."}, "notes": ["The indices and the reflectance, at normal incidence, hold well below the gap and above the vibrations, and the polarisability is by Clausius and Mossotti's relation. A single permittivity is a mean over directions, and the single index and the reflectance follow from the mean electronic permittivity. The principal indices are listed lowest first, and the birefringence is their spread.", "Tensors have x along a and y in the plane of a and b, and a Born tensor is that of the atom at its site's listed position, with a row for each direction of the field. An element's sites are numbered in the structure's order.", "The structure's stability wasn't tested in HSE06.", "The remaining notes are on the crystal's structure and ground state.", "Ho is calculated as trivalent, with its 4f electrons held in the core, so their moment and levels are left out. Its PAW file is pslibrary's, regenerated with an added f projector that was set by agreement with VASP.", "The gap in r²SCAN+rVV10 is typically 20 to 30% too narrow, by our tests."], "caution": "Some of these results are doubtful; see the notes after them.", "structure": {"cell": {"a": 4.256, "b": 18.779, "c": 13.309}, "sites": [["Ba", "4a", 0, 0.1175, 0], ["Ba", "4a", 0, 0.1329, 0.3686], ["Ho", "4a", 0, 0.2109, 0.6643], ["In", "4a", 0, 0.448, 0.2446], ["Se", "4a", 0, 0.0506, 0.6308], ["Se", "4a", 0, 0.2911, 0.0255], ["Se", "4a", 0, 0.3125, 0.3121], ["Se", "4a", 0, 0.356, 0.6815], ["Se", "4a", 0, 0.495, 0.9161]], "relaxed_in": "r²SCAN+rVV10", "starting_structure": "a calculated one from the Open Quantum Materials Database"}, "values": {"electronic_permittivity": 5.92, "refractive_index": 2.43, "principal_refractive_indices": [2.395, 2.422, 2.481], "birefringence": 0.086, "reflectance_below_the_gap": 0.174, "electronic_polarisability_Å3_per_formula_unit": 39.4, "electronic_permittivity_tensor": [[6.16, 0, 0], [0, 5.74, 0], [0, 0, 5.87]], "born_charges_e": [{"site": "Ba1", "mean": 2.67, "tensor": [[2.47, 0, 0], [0, 2.67, 0.39], [0, 0.32, 2.88]]}, {"site": "Ba2", "mean": 2.78, "tensor": [[2.67, 0, 0], [0, 2.76, -0.39], [0, 0.01, 2.91]]}, {"site": "Ho", "mean": 3.49, "tensor": [[4.37, 0, 0], [0, 3.47, -0.2], [0, -0.22, 2.63]]}, {"site": "In", "mean": 2.75, "tensor": [[3.0, 0, 0], [0, 2.81, 0.16], [0, 0.25, 2.43]]}, {"site": "Se1", "mean": -2.09, "tensor": [[-2.67, 0, 0], [0, -2.04, -0.07], [0, 0.09, -1.56]]}, {"site": "Se2", "mean": -2.57, "tensor": [[-3.28, 0, 0], [0, -1.82, 0], [0, 0.03, -2.61]]}, {"site": "Se3", "mean": -2.42, "tensor": [[-2.56, 0, 0], [0, -2.5, 0.01], [0, -0.09, -2.2]]}, {"site": "Se4", "mean": -2.5, "tensor": [[-2.12, 0, 0], [0, -2.94, -0.03], [0, -0.1, -2.43]]}, {"site": "Se5", "mean": -2.11, "tensor": [[-1.87, 0, 0], [0, -2.4, 0.06], [0, 0.05, -2.06]]}]}, "ground_state": {"method": "r²SCAN+rVV10", "program": "our DFT code", "energy_above_hull_meV_per_atom": 0, "magnetic_order_without_4f_moments": "none"}, "notes_on_the_results": {"notes": ["The field's k-mesh was a little too coarse. So HSE06's response is corrected by two thirds of the change that r²SCAN shows from that mesh to a converged one, since HSE06's electronic permittivity changed by about that share in our tests. Uncorrected, the mean electronic permittivity is 5.73."]}, "run_times": {"this_property": ["Our DFT code, HSE06 single point (18 atoms, 10 k-points): 2.4 min on 16 vCPUs (AMD EPYC).", "Our DFT code, HSE06 DFPT permittivity and Born charges with their ground state (18 atoms, 10 k-points): 24 min on 32 vCPUs (Intel Xeon).", "Our DFT code, r²SCAN DFPT permittivity and Born charges with their ground state, 3 runs (18 atoms): from 72 s (10 k-points) to 17 min (120 k-points, 576-point k-mesh for the field's response in a reduced basis) on 16 vCPUs, summing to 26 min.", "Together these used 20 vCPU-hours."]}}